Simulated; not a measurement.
{"formula": "ScMo", "space_group": "P4/nmm", "property": "electric field gradients and quadrupole couplings", "method": {"name": "r²SCAN", "program": "dft", "known_error": "In our tests on 74 crystals, 83 quadrupole couplings of various elements lay typically 10% from the measured ones, and within 25% four times in five, though small ones can be far off."}, "notes": ["The gradients are for atoms at rest. Vzz is the tensor's principal value of largest size. A coupling is the size of eQVzz/h, for the isotope's tabulated quadrupole moment Q (Stone, IAEA, INDC(NDS)-0833, 2021)."], "caution": "Some of these results are doubtful; see the notes after them.", "values": {"sites": {"Sc": {"Vzz_1e21_V_per_m2": 0.42, "asymmetry": 0.0, "Vzz_axis": "along c (towards a neighbouring Mo)", "isotope": "45Sc", "quadrupole_coupling_size_MHz": 2.22, "highest_NQR_line_MHz": 0.476}, "Mo": {"Vzz_1e21_V_per_m2": 6.24, "asymmetry": 0.0, "isotope": "95Mo", "quadrupole_coupling_size_MHz": 3.32, "highest_NQR_line_MHz": 0.995}}}, "structure": {"origin_choice": 2, "cell": {"a": 3.218, "c": 7.548}, "sites": [["Sc", "2c", 0.25, 0.25, 0.1739], ["Mo", "2c", 0.25, 0.25, 0.5921]], "relaxed_in": "r²SCAN", "starting_structure": "a calculated one from the Alexandria database"}, "ground_state": {"method": "r²SCAN", "program": "dft", "energy_above_hull_meV_per_atom": 19, "magnetic_order": "none"}, "notes_on_the_results": {"notes": ["At Mo, a coarser mesh of k-points may change the gradient by up to a quarter, or by 0.04 × 10²¹ V/m² where it is small."]}, "run_times": {"this_property": ["r²SCAN single point with electric field gradients (4 atoms, 12,500 k-points): 12 s on 16 vCPUs (AMD EPYC).", "r²SCAN single point with electric field gradients (4 atoms, 5,054 k-points): 19 s on 4 vCPUs (AMD EPYC).", "Together these used 4.5 vCPU-minutes."]}}